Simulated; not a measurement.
{"property": "hyperfine couplings of a paramagnetic defect, as ESR and ENDOR would see them", "host": "monoclinic ZrO₂", "formula": "ZrO2", "defect": "Hf on a site of Zr next to Y on a site of Zr", "symbol": "Hf_Zr–Y_Zr", "charge": 0, "spin_S": "1/2", "method": "Every coupling is calculated by DFT, and not measured, in the plane-wave PAW program VASP 6.6.1 (a patched build), with the tensors as in Szász, Hornos, Marsman and Gali (Phys. Rev. B 88, 075202). Each is under its method's name: the screened hybrid HSE06; DD-PBE0, an unscreened hybrid with a share of 1/ε∞ = 0.206 of exact exchange (with ε∞ from r²SCAN in our DFT code); the meta-GGA r²SCAN; or the GGA PBEsol. With less exact exchange a trapped carrier tends to spread further. The cell has 144 sites, on r²SCAN's lattice from our DFT code, with the Γ point alone, a cutoff of 400 eV and the PAW files Hf_sv, O, Y_sv and Zr_sv_GW. The starting structure and the spin came from an earlier search over sites, shapes and spins, in r²SCAN and HSE06 in our DFT code. HSE06 relaxed it at that spin, aiming at forces under 0.05 eV/Å. Each method was then made self-consistent at that one structure and spin, from HSE06's orbitals. The contact term includes VASP's perturbative term for the core's polarisation at O, which VASP finds with a GGA's potential in every method. It leaves out the frozen core's polarisation at Hf, Y and Zr. No quadrupole coupling is given for Hf, as the field gradient there depends too much on the PAW file or on spin–orbit coupling. The calculation is scalar-relativistic, with no spin–orbit coupling, and so has no g shift and no orbital term. It has no vibrations either. Nuclear spins, moments and abundances are from EasySpin's table, after Stone (IAEA INDC(NDS)-0658 and 0650).", "lab_check": "For nuclei other than transition-metal guests' own, the method passed its check against 73 measured couplings of 45 centres: HSE06's median error in a coupling's size was 7%, with 65 within 30%. DD-PBE0's was 7%, r²SCAN's 10% and PBEsol's 19%. HSE06's median error in 16 measured quadrupole couplings' sizes was 8%, and 58 of 71 centres had the point group of their source's model. Signs weren't checked, and many of the measured values were read from abstracts or from others' tables. Another 8 measured centres have no finished calculation.", "known_error": "In tests in HSE06 on a few centres, the largest coupling of the atom with the most spin changed by up to 7% in a cell twice as large (5 centres, in SiC, AlN, Si₃N₄ and HfO₂), by up to 3% with a higher cutoff and finer grids (9 centres), and by under 1% when relaxed further (10). In the first two of those tests, weaker couplings changed by up to 11% and 6%. All of those were at the Γ point. For five more centres in smaller cells of InGaZnO₄, In₂O₃ and ZnO, three of them at a mean-value point, the higher cutoff and finer grids changed none by over 4%. In narrower gaps the spin reaches further, and the errors are larger: for Se⁺ in Si, in PBEsol, 512 sites on a mesh changed the nearest Si's coupling by about 20%, and a weaker one by over a factor of two. Each PAW file was tested on a few small radicals or free ions, against all-electron X2C in PySCF in the same functional, with the coupling's operator by our own code. Each isotope below has VASP's error in a for the worst test with s-like spin, and for the worst with pure p or d spin, whose a comes from polarisation alone, where there was such a test. Those errors are percentages of the all-electron HSE06 value, and a positive one lies on the side away from zero. With p or d spin, much of r²SCAN's and PBEsol's difference from HSE06 in a is this error in the core's treatment, so b and the atoms' spins compare the functionals more fairly. The field gradients weren't tested in that way. Quadrupole couplings of B, Zn, Ga, Ge and In may be somewhat off. Searching 61 defects again, with three times the random moves, found a lower state at 7 of their 183 stable charges (4%).", "definitions": "Couplings are for H = S·A·I, with the state's whole spin S, and include the sign of the isotope's magnetic moment. The isotropic part a is the contact term. The axial part b is half of the dipolar principal value of largest size, so an axial tensor has a + 2b along its axis and a − b across it. At g = 2, 28.0 MHz splits a line by 1 mT. Vzz is the electric field gradient's principal value of largest size, and η is |Vxx − Vyy|/|Vzz|. In the methods other than HSE06, b and Vzz are from the principal values whose axes lie nearest to HSE06's. An atom's spin is the net spin, in electrons, of all the space that is nearer to it than to any other atom, so a vacancy's is shared among its neighbours. The parts by angular momentum are those within its PAW sphere, which misses much of a diffuse orbital and can take in some of a neighbour's. Places are in Å from the defect's middle. They and the axes are in the Cartesian frame of the primitive cell below. A small v is a vacancy.", "notes": ["A small a of Zr is rough, and wasn't used in finding the point group. The couplings were calculated with VASP's fine grid doubled. "], "structure_in_HSE06": {"in_words": "One Hf lies on a 7-fold site of Zr, with 7 O at 2.06 to 2.24 Å. One Y lies on a 7-fold site of Zr, with 7 O at 2.17 to 2.37 Å. Those two atoms are 3.97 Å apart.", "atoms_as_element_x_y_z_spin": ["Hf -0.21 -1.50 1.29 0.00", "Y 0.21 1.50 -1.29 -0.01", "O -1.42 -2.98 2.03 0.00", "O -1.91 -0.37 0.98 0.00", "O -0.98 -2.17 -0.58 0.00", "O 0.44 -0.01 2.71 0.00", "O 1.35 -2.64 0.32 0.00", "O -1.01 3.16 -0.61 0.03", "O 0.94 -0.02 0.16 0.00", "O -1.63 0.39 -1.72 0.00", "O 0.91 -2.54 2.93 0.00", "O 1.78 2.74 -2.42 0.01", "O 1.37 -0.05 -2.59 0.00", "O 1.39 2.65 0.36 0.00", "O -0.67 2.30 -3.34 0.82"]}, "spin_on_all_atoms_by_element": {"HSE06": {"Hf": 0.0, "O": 1.04, "Y": -0.01, "Zr": -0.04}, "DD-PBE0": {"Hf": 0.0, "O": 1.04, "Y": -0.01, "Zr": -0.04}, "r²SCAN": {"Hf": 0.0, "O": 1.05, "Y": -0.01, "Zr": -0.05}, "PBEsol": {"Hf": 0.0, "O": 1.05, "Y": -0.01, "Zr": -0.05}}, "isotopes": {"⁸⁹Y": {"I": "1/2", "γ/2π_MHz/T": -2.095, "natural_abundance_percent": 100.0, "tests_on_radicals": {"with pure d spin": "none", "with s-like spin": {"all_electron_a_in_HSE06_MHz": -782, "VASP's_error_percent": {"HSE06": 3, "r²SCAN": 4, "PBEsol": 3}}, "VASP's_error_in_b_in_HSE06_percent": 8}}, "¹⁷⁷Hf": {"I": "7/2", "γ/2π_MHz/T": 1.728, "Q_barn": 3.37, "natural_abundance_percent": 18.6, "tests_on_radicals": {"with pure d spin": "none", "with s-like spin": {"all_electron_a_in_HSE06_MHz": 511, "VASP's_error_percent": {"HSE06": 10, "r²SCAN": 10, "PBEsol": 12}}, "VASP's_error_in_b_in_HSE06_percent": -7}}, "¹⁷O": {"I": "5/2", "γ/2π_MHz/T": -5.774, "Q_barn": -0.0256, "natural_abundance_percent": 0.038, "tests_on_radicals": {"with s-like spin": {"all_electron_a_in_HSE06_MHz": -275, "VASP's_error_percent": {"HSE06": 3, "r²SCAN": 15, "PBEsol": 6}}, "with pure p spin": {"all_electron_a_in_HSE06_MHz": -58.8, "VASP's_error_percent": {"HSE06": 5, "r²SCAN": 69, "PBEsol": 19}}, "VASP's_error_in_b_in_HSE06_percent": 2}}, "⁹¹Zr": {"I": "5/2", "γ/2π_MHz/T": -3.975, "Q_barn": -0.176, "natural_abundance_percent": 11.22, "tests_on_radicals": {"with pure d spin": {"all_electron_a_in_HSE06_MHz": 241, "VASP's_error_percent": {"HSE06": 16, "r²SCAN": 58}}, "with s-like spin": {"all_electron_a_in_HSE06_MHz": -255, "VASP's_error_percent": {"HSE06": -12, "r²SCAN": -9, "PBEsol": -10}}, "VASP's_error_in_b_in_HSE06_percent": 0}}}, "about_the_shells": "No symmetry was imposed on the runs. The approximate point group has those of the crystal's operations that keep the nearby atoms within 0.07 Å (0.2 Å in a flexible network, if its bonds match), and the main spins and their couplings within 15%, in HSE06 or on a mesh if one was run. Spins and tensors are averaged over it, since the supercell and its k-point often have less symmetry than the defect. Where they split like nuclei by more than that, the group found is too low. A shell is the nuclei of one element that lie about as far from the defect's middle and whose principal values match within about 5% of the largest, by symmetry or by chance. Its values are their mean, and its place, neighbours and axis are those of one of them. Only the defect's own atoms, those with the most spin and the most strongly coupled are given, and none that lies nearly as close to the defect's image in the next cell. The values are for one frozen structure, whose spin can be gathered on fewer atoms than ESR finds. A real centre that hops or tunnels between like distortions shows their average, and one on another of the host's sites may differ.", "approximate_point_group": "C1", "shells": [{"nucleus": "⁸⁹Y", "count": 1, "role": "the defect's own", "place_Å": "0.21 1.50 -1.29", "from_the_nearest_atom_with_the_most_spin_Å": 2.37, "neighbours": "7 O at 2.17 to 2.37 Å", "spin_on_each_atom": {"HSE06": -0.005, "DD-PBE0": -0.005, "r²SCAN": -0.006, "PBEsol": -0.005}, "spin_in_its_sphere_in_HSE06": {"s": -0.001, "p": -0.003, "d": -0.007}, "isotropic_a_MHz": {"HSE06": 3.07, "DD-PBE0": 2.93, "r²SCAN": 3.15, "PBEsol": 2.56}, "axial_b_MHz": {"HSE06": 0.13, "DD-PBE0": 0.12, "r²SCAN": 0.11, "PBEsol": 0.05}, "principal_values_in_HSE06_MHz": [3.33, 3.05, 2.85], "axis_of_b_in_HSE06": "-0.44 0.89 -0.14"}, {"nucleus": "¹⁷⁷Hf", "count": 1, "role": "the defect's own", "place_Å": "-0.21 -1.50 1.29", "from_the_nearest_atom_with_the_most_spin_Å": 6.01, "neighbours": "7 O at 2.06 to 2.24 Å", "spin_on_each_atom": {"HSE06": 0.0, "DD-PBE0": 0.0, "r²SCAN": 0.0, "PBEsol": 0.0}, "isotropic_a_MHz": {"HSE06": -0.05, "DD-PBE0": -0.06, "r²SCAN": -0.14, "PBEsol": -0.41}, "axial_b_MHz": {"HSE06": 0.01, "DD-PBE0": 0.01, "r²SCAN": 0.01, "PBEsol": 0.02}, "principal_values_in_HSE06_MHz": [-0.07, -0.06, -0.02]}, {"nucleus": "¹⁷O", "count": 1, "role": "the one with the most spin in HSE06", "place_Å": "-0.67 2.30 -3.34", "neighbours": "2 Zr at 2.17 to 2.19 Å and 1 Y at 2.37 Å", "spin_on_each_atom": {"HSE06": 0.825, "DD-PBE0": 0.792, "r²SCAN": 0.684, "PBEsol": 0.491}, "spin_in_its_sphere_in_HSE06": {"s": 0.011, "p": 0.654}, "isotropic_a_MHz": {"HSE06": -43.1, "DD-PBE0": -39.2, "r²SCAN": -79.2, "PBEsol": -17.5}, "core's_part_of_a_in_HSE06_MHz": 103, "axial_b_MHz": {"HSE06": -121, "DD-PBE0": -117, "r²SCAN": -102, "PBEsol": -70.9}, "principal_values_in_HSE06_MHz": [-285, 78.4, 77.7], "axis_of_b_in_HSE06": "-0.54 0.75 0.39", "quadrupole_coupling_eQVzz/h_MHz": {"HSE06": -14.8, "DD-PBE0": -14.2, "r²SCAN": -12.2, "PBEsol": -8.09}, "η_in_HSE06": 0.26}, {"nucleus": "¹⁷O", "count": 1, "place_Å": "-1.07 4.78 -4.22", "from_the_nearest_atom_with_the_most_spin_Å": 2.66, "neighbours": "3 Zr at 2.07 to 2.18 Å", "spin_on_each_atom": {"HSE06": 0.067, "DD-PBE0": 0.076, "r²SCAN": 0.091, "PBEsol": 0.096}, "spin_in_its_sphere_in_HSE06": {"s": 0.002, "p": 0.06}, "isotropic_a_MHz": {"HSE06": -11.1, "DD-PBE0": -10.9, "r²SCAN": -15.6, "PBEsol": -7.53}, "core's_part_of_a_in_HSE06_MHz": 9.78, "axial_b_MHz": {"HSE06": -11.6, "DD-PBE0": -12.9, "r²SCAN": -15.0, "PBEsol": -14.9}, "principal_values_in_HSE06_MHz": [-34.3, 0.49, 0.32], "axis_of_b_in_HSE06": "0.20 0.83 -0.52", "quadrupole_coupling_eQVzz/h_MHz": {"HSE06": -1.0, "DD-PBE0": -1.15, "r²SCAN": -1.44, "PBEsol": -1.4}, "η_in_HSE06": 0.99}, {"nucleus": "¹⁷O", "count": 1, "place_Å": "-1.05 -0.28 -4.29", "from_the_nearest_atom_with_the_most_spin_Å": 2.77, "neighbours": "3 Zr at 2.05 to 2.17 Å", "spin_on_each_atom": {"HSE06": 0.055, "DD-PBE0": 0.062, "r²SCAN": 0.076, "PBEsol": 0.084}, "spin_in_its_sphere_in_HSE06": {"s": 0.002, "p": 0.05}, "isotropic_a_MHz": {"HSE06": -9.76, "DD-PBE0": -9.38, "r²SCAN": -13.3, "PBEsol": -6.02}, "core's_part_of_a_in_HSE06_MHz": 8.11, "axial_b_MHz": {"HSE06": -9.62, "DD-PBE0": -10.6, "r²SCAN": -12.6, "PBEsol": -12.9}, "principal_values_in_HSE06_MHz": [-29.0, -0.33, 0.04], "axis_of_b_in_HSE06": "0.43 0.90 0.04", "quadrupole_coupling_eQVzz/h_MHz": {"HSE06": -1.34, "DD-PBE0": -1.41, "r²SCAN": -1.54, "PBEsol": -1.44}, "η_in_HSE06": 0.72}, {"nucleus": "¹⁷O", "count": 1, "place_Å": "-1.01 3.16 -0.61", "from_the_nearest_atom_with_the_most_spin_Å": 2.89, "neighbours": "2 Zr at 2.00 to 2.12 Å and 1 Y at 2.17 Å", "spin_on_each_atom": {"HSE06": 0.027, "DD-PBE0": 0.031, "r²SCAN": 0.045, "PBEsol": 0.056}, "spin_in_its_sphere_in_HSE06": {"s": 0.001, "p": 0.025}, "isotropic_a_MHz": {"HSE06": -5.39, "DD-PBE0": -5.26, "r²SCAN": -7.95, "PBEsol": -4.21}, "core's_part_of_a_in_HSE06_MHz": 4.04, "axial_b_MHz": {"HSE06": -4.93, "DD-PBE0": -5.48, "r²SCAN": -7.51, "PBEsol": -8.57}, "principal_values_in_HSE06_MHz": [-15.3, -0.6, -0.31], "axis_of_b_in_HSE06": "-0.23 -0.06 0.97", "quadrupole_coupling_eQVzz/h_MHz": {"HSE06": -0.88, "DD-PBE0": -0.9, "r²SCAN": -1.05, "PBEsol": -1.06}, "η_in_HSE06": 0.33}, {"nucleus": "⁹¹Zr", "count": 1, "place_Å": "-2.43 1.05 -3.55", "from_the_nearest_atom_with_the_most_spin_Å": 2.17, "neighbours": "7 O at 2.05 to 2.25 Å", "spin_on_each_atom": {"HSE06": -0.014, "DD-PBE0": -0.015, "r²SCAN": -0.015, "PBEsol": -0.011}, "spin_in_its_sphere_in_HSE06": {"s": -0.003, "p": -0.001, "d": -0.011}, "isotropic_a_MHz": {"HSE06": 10.6, "DD-PBE0": 10.1, "r²SCAN": 9.84, "PBEsol": 7.08}, "axial_b_MHz": {"HSE06": 0.59, "DD-PBE0": 0.54, "r²SCAN": 0.51, "PBEsol": 0.31}, "principal_values_in_HSE06_MHz": [11.8, 10.5, 9.56], "axis_of_b_in_HSE06": "0.82 0.56 -0.12", "quadrupole_coupling_eQVzz/h_MHz": {"HSE06": 17.2, "DD-PBE0": 16.8, "r²SCAN": 15.0, "PBEsol": 13.1}, "η_in_HSE06": 0.56}, {"nucleus": "⁹¹Zr", "count": 1, "place_Å": "0.75 3.82 -4.02", "from_the_nearest_atom_with_the_most_spin_Å": 2.19, "neighbours": "7 O at 2.07 to 2.19 Å", "spin_on_each_atom": {"HSE06": -0.014, "DD-PBE0": -0.015, "r²SCAN": -0.016, "PBEsol": -0.012}, "spin_in_its_sphere_in_HSE06": {"s": -0.003, "p": -0.001, "d": -0.011}, "isotropic_a_MHz": {"HSE06": 9.99, "DD-PBE0": 9.96, "r²SCAN": 9.01, "PBEsol": 6.52}, "axial_b_MHz": {"HSE06": 0.56, "DD-PBE0": 0.51, "r²SCAN": 0.43, "PBEsol": 0.24}, "principal_values_in_HSE06_MHz": [11.1, 9.94, 8.92], "quadrupole_coupling_eQVzz/h_MHz": {"HSE06": -27.3, "DD-PBE0": -26.6, "r²SCAN": -24.2, "PBEsol": -21.5}, "η_in_HSE06": 0.59}], "agreement_between_methods": {"about": "Each is against HSE06. The overlap is 1 − Σ|s − s′|/Σ(|s| + |s′|) over all atoms, and is 1 where their spins are the same. The counts and the mean are over the shells above that have a principal value of 5 MHz or more in HSE06, and the mean is of the changes' sizes, in the principal value whose axis lies nearest to that of HSE06's largest. DD-PBE0 has nearly HSE06's share of exact exchange in this host, so their agreement is little test.", "DD-PBE0": {"overlap_of_the_atoms'_spins": 0.97, "shells_with_the_same_sign_of_a": "6 of 6", "same_strongest_shell": true, "mean_change_in_the_largest_principal_value_percent": 5}, "r²SCAN": {"overlap_of_the_atoms'_spins": 0.86, "shells_with_the_same_sign_of_a": "6 of 6", "same_strongest_shell": true, "mean_change_in_the_largest_principal_value_percent": 23}, "PBEsol": {"overlap_of_the_atoms'_spins": 0.67, "shells_with_the_same_sign_of_a": "6 of 6", "same_strongest_shell": true, "mean_change_in_the_largest_principal_value_percent": 29}}, "host_crystal": {"space_group": "P2_1/c", "primitive_cell_Å": ["5.1534 0.0000 -0.0098", "0.0000 5.2249 0.0000", "-0.8617 0.0000 5.2606"], "supercell_matrix": [[-1, -2, -1], [1, -2, 1], [-2, 1, 1]], "nearest_image_Å": 12.5}, "run_times": ["a rough start in PBEsol or PBEsol+U, an HSE06 relaxation, and the couplings in HSE06 and then in the three other methods, in VASP (144 atoms): 15,190 s on 16 vCPUs (AMD EPYC)."]}